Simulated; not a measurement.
{"formula": "(NH4)2Si(NH3)S3·2NH3", "space_group": "P-1", "property": "refractive index and optical absorption", "method": {"name": "r²SCAN+rVV10 by independent particles, moved to HSE06's gap, without excitons, local fields, phonons or spin–orbit coupling", "program": "dft", "known_error": "In our tests on three crystals of molecules or rare-gas atoms the refractive index was 6 to 9% too high, partly because their relaxed cells are denser than the measured ones."}, "notes": ["The onsets rest on HSE06's gap, which is too narrow in such crystals, and leave out excitons, which lower a real edge and so take back much of that error, or reverse it. In our two tests, that gap lay 0.3 and 0.4 eV above the measured edge of absorption.", "The remaining notes are on the crystal's structure and ground state.", "In a crystal of molecules, the gap in r²SCAN+rVV10 was typically 35 to 45% narrower than by G₀W₀ in our tests."], "structure": {"cell": {"a": 6.245, "b": 6.503, "c": 12.783, "alpha": 97.37, "beta": 90.96, "gamma": 93.97}, "sites": [["Si", "2i", 0.1155, 0.1797, 0.1955], ["N", "2i", 0.1575, 0.6567, 0.445], ["N", "2i", 0.233, 0.39, 0.8935], ["N", "2i", 0.2694, 0.9729, 0.12], ["N", "2i", 0.3416, 0.1487, 0.6224], ["N", "2i", 0.37, 0.5935, 0.6334], ["H", "2i", 0.0167, 0.6955, 0.4784], ["H", "2i", 0.0951, 0.4518, 0.8689], ["H", "2i", 0.1939, 0.7657, 0.3963], ["H", "2i", 0.1308, 0.5171, 0.3988], ["H", "2i", 0.226, 0.2304, 0.8691], ["H", "2i", 0.2354, 0.9504, 0.0392], ["H", "2i", 0.2395, 0.8321, 0.1473], ["H", "2i", 0.2063, 0.072, 0.6461], ["H", "2i", 0.2397, 0.4127, 0.9759], ["H", "2i", 0.2989, 0.6239, 0.5614], ["H", "2i", 0.2932, 0.6697, 0.6958], ["H", "2i", 0.341, 0.1137, 0.5424], ["H", "2i", 0.3624, 0.4321, 0.6371], ["H", "2i", 0.368, 0.4639, 0.866], ["H", "2i", 0.4312, 0.0127, 0.1314], ["H", "2i", 0.4723, 0.3448, 0.3614], ["H", "2i", 0.4694, 0.0805, 0.6502], ["S", "2i", 0.1668, 0.1299, 0.3499], ["S", "2i", 0.2015, 0.8868, 0.8614], ["S", "2i", 0.2555, 0.4581, 0.1523]], "relaxed_in": "r²SCAN+rVV10", "starting_structure": "a measured one from the Crystallography Open Database"}, "values": {"refractive_index_at_long_wavelengths": 1.78, "electronic_permittivity": 3.15, "refractive_index_at_589_nm": 1.81, "refractive_index_at_589_nm_by_polarisation": {"at 51° from b": 1.74, "at 42° from b": 1.84, "at 38° from a": 1.85}, "birefringence_at_long_wavelengths": 0.098, "birefringence_at_589_nm": 0.109, "abbe_number": 31, "onset_of_direct_absorption_at_1_per_μm_eV": 5.31, "onset_above_band_gap_eV": 0.62, "onset_of_direct_absorption_at_10_per_μm_eV": 5.63, "direct_absorption_at_589_nm_per_μm": 0, "efficiency_of_an_ideal_solar_cell_0.5_μm_thick_by_direct_absorption_percent": 0.0}, "ground_state": {"method": "r²SCAN+rVV10", "program": "dft", "energy_above_hull_meV_per_atom": 0, "magnetic_order": "none"}, "notes_on_the_results": {"notes": ["Every transition is moved up by 0.77 eV, which makes the least direct gap 4.75 eV, as in HSE06. The band gap in HSE06 is 4.69 eV, and without phonons nothing is absorbed between the two.", "The transition across r²SCAN+rVV10's least direct gap, at Γ, is weak: its Kane energy 2|p|²/m is 0.02 eV, as a mean over polarisations. That is summed over the 2 transitions within about 0.03 eV of the lowest. The first transition at that point whose mean Kane energy is 1 eV or more lies 0.56 eV higher.", "Direct absorption that is under 1 per μm, but can still matter in a thick piece, begins at the least direct gap of 4.75 eV.", "Some polarisation reaches 1 per μm at 5.21 eV, and at 5.48 eV all of them do, a spread of 0.27 eV. The first polarisation lies at 43° from c and the last at 39° from b, 76° apart.", "Up to 12 eV, the mean ε₂, smoothed by 0.1 eV, has a peak of 5.5 at 8.4 eV."]}, "run_times": {"this_property": ["HSE06 single point with band energies (52 atoms, 12 k-points, bands at 6 k-points): 24 s on 16 vCPUs (AMD EPYC).", "r²SCAN+rVV10 single point with independent-particle optics (52 atoms, 40 k-points, 20-point k-mesh for the optics, 189 bands, k·p interpolation between the k-points): 46 s on 16 vCPUs (AMD EPYC).", "r²SCAN+rVV10 single point with independent-particle optics (52 atoms, 40 k-points, 1 k-point for the optics, 79 empty bands): 16 s on 16 vCPUs (AMD EPYC).", "Together these used 23 vCPU-minutes."]}}